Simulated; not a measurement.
{"material": "amorphous Hf₀.₆La₀.₄O₁.₈ on Ge", "family": "amorphous insulators on silicon, germanium and other cubic channels", "design": {"channel": "Ge", "host": "Hf", "guest": "La", "share": 0.4, "nitrogen": 0}, "what": "one periodic stack of amorphous Hf₀.₆La₀.₄O₁.₈ and Ge(001), with two interfaces", "formula": "Hf24La16Ge88O88", "method": "A stack is periodic, with two abrupt interfaces on Ge(001), and has no native oxide, interlayer, hydrogen or fixed charge. The insulator has just enough extra anions to take the electrons of the faces' cut bonds. The insulator was melted and quenched between the faces by the learned potential PET-MAD, with every mass set to 25 u, under restraints that keep the channel whole, its back bonds free of anions, the anions apart and the film unpolarised. Then r²SCAN relaxed it for up to about eight steps at one k-point, with the channel's inner planes held, and lined up the two sides by the potentials at their atoms. The insulator's edges are medians over 6 cells of the glass alone, which PET-MAD quenched and r²SCAN relaxed. They are from PBE0 with 1/ε∞ of exact exchange, in one snapshot of PET-MAD's zero-point and 300 K vibrations. The channel's edges are HSE06's at r²SCAN's lattice, with the valence edge raised as spin–orbit coupling raises r²SCAN's. The code is our DFT code, but for the channel's lattice and spin–orbit shift and the glass's ε∞, which are VASP's.", "check_against_measurements": {"summary": "This method failed its check, against internal photoemission from one group on 12 channels and photoemission from seven groups on silicon. Between channels, a change in the insulator's conduction edge over the channel's valence edge was 0.68 eV off (root mean square), where 0.5 was allowed and predicting no change gives 0.70. A change of insulator was 0.69 eV off for electrons, against 0.64, and 0.87 for holes, against 0.92. Without silica, both were about twice as far off as predicting no change. Against internal photoemission, the conduction edges of insulators other than silica lay 0.5 eV too low on silicon, on average, and 0.5 eV too high on germanium. Barriers for holes were 0.7 eV too high on average, and Al₂O₃'s and HfO₂'s on silicon 0.9 to 2.3 eV too high. Nine of the alloy channels weren't compared, SiGe among them. The channel's gap, which the barrier for electrons subtracts, is unchecked, as are the density, the permittivity and the bonds.", "properties": {}}, "caveats": ["The potential feels no long-range field, and it sets where the ions near the interface end up, and so the interface's dipole. Melting eight pairs again in r²SCAN moved their mean barriers by up to 0.7 eV, and the standard errors leave that out.", "A stack has a gap if r²SCAN gives it over 0.3 eV at its one k-point. The others are averaged in, and the mean is unsound if they are the majority.", "By our own rule, a cell is partly crystallised if its cations' strongest Bragg peak is over half a perfect crystal's. Glassy ones have 0.15 to 0.4 of it, and some lie between.", "The hybrid's gaps of these glasses can miss those of real films by about 2 eV either way. Silica's is 9.9 eV against a measured 8.9 (Afanas'ev and Stesmans, 2000)."], "against_photoemission": "This very pair wasn't compared. In the check's Hf₂La₂O₇ on Ge, the insulator's conduction edge over the channel's valence edge is 0.71 eV above one group's measured value, and the barrier for holes is 0.65 eV below what follows from that group's gap of the insulator. This design may miss by another amount.", "this_stack": {"electron_barrier_ev": 2.379, "hole_barrier_ev": 2.837, "r2scan_gap_at_one_k_point_ev": 0.631}, "mean_of_all_stacks": {"electron_barrier_ev": 2.794, "hole_barrier_ev": 2.423, "percent_with_a_gap": 70.0}, "partly_crystallised": false, "strongest_bragg_peak_of_the_cations": 0.395, "mean_atom_of_the_channel_faces": {"bonds_to_insulator_anions": 2.062, "bonds_to_insulator_cations": 0.0, "bonds_along_the_face": 0.0, "share_with_under_four_bonds": 0.0}, "largest_force_left_ev_angstrom": 0.751, "quench_ps": 14.4, "structure_from_learned_potential": {"lattice_angstrom": [[11.361, 0.0, 0.0], [0.0, 11.361, 0.0], [0.0, 0.0, 31.068]], "sites_fractional": [["Ge", 0.0114, 0.0206, 0.4577], ["Ge", 0.2224, 0.2272, 0.4558], ["Ge", 0.0202, 0.5077, 0.4458], ["Ge", 0.2213, 0.723, 0.4539], ["Ge", 0.5217, 0.0292, 0.461], ["Ge", 0.7318, 0.2491, 0.4619], ["Ge", 0.499, 0.5247, 0.458], ["Ge", 0.7353, 0.7271, 0.4548], ["Ge", 0.1304, 0.3669, 0.4056], ["Ge", 0.3761, 0.1249, 0.4136], ["Ge", 0.1181, 0.8766, 0.4126], ["Ge", 0.3711, 0.6308, 0.4087], ["Ge", 0.6146, 0.3786, 0.4146], ["Ge", 0.8716, 0.1349, 0.4144], ["Ge", 0.6253, 0.8811, 0.4151], ["Ge", 0.8748, 0.6249, 0.4079], ["Ge", 0.996, 0.2478, 0.3647], ["Ge", 0.2515, 0.998, 0.3676], ["Ge", 0.999, 0.7529, 0.365], ["Ge", 0.2538, 0.4992, 0.3641], ["Ge", 0.4973, 0.2508, 0.3671], ["Ge", 0.7519, 0.0021, 0.3681], ["Ge", 0.5025, 0.7564, 0.3667], ["Ge", 0.7458, 0.4956, 0.3665], ["Ge", 0.125, 0.125, 0.32], ["Ge", 0.375, 0.375, 0.32], ["Ge", 0.125, 0.625, 0.32], ["Ge", 0.375, 0.875, 0.32], ["Ge", 0.625, 0.125, 0.32], ["Ge", 0.875, 0.375, 0.32], ["Ge", 0.625, 0.625, 0.32], ["Ge", 0.875, 0.875, 0.32], ["Ge", 0.0, 0.0, 0.2743], ["Ge", 0.25, 0.25, 0.2743], ["Ge", 0.0, 0.5, 0.2743], ["Ge", 0.25, 0.75, 0.2743], ["Ge", 0.5, 0.0, 0.2743], ["Ge", 0.75, 0.25, 0.2743], ["Ge", 0.5, 0.5, 0.2743], ["Ge", 0.75, 0.75, 0.2743], ["Ge", 0.125, 0.375, 0.2285], ["Ge", 0.375, 0.125, 0.2285], ["Ge", 0.125, 0.875, 0.2285], ["Ge", 0.375, 0.625, 0.2285], ["Ge", 0.625, 0.375, 0.2285], ["Ge", 0.875, 0.125, 0.2285], ["Ge", 0.625, 0.875, 0.2285], ["Ge", 0.875, 0.625, 0.2285], ["Ge", 0.0, 0.25, 0.1828], ["Ge", 0.25, 0.0, 0.1828], ["Ge", 0.0, 0.75, 0.1828], ["Ge", 0.25, 0.5, 0.1828], ["Ge", 0.5, 0.25, 0.1828], ["Ge", 0.75, 0.0, 0.1828], ["Ge", 0.5, 0.75, 0.1828], ["Ge", 0.75, 0.5, 0.1828], ["Ge", 0.125, 0.125, 0.1371], ["Ge", 0.375, 0.375, 0.1371], ["Ge", 0.125, 0.625, 0.1371], ["Ge", 0.375, 0.875, 0.1371], ["Ge", 0.625, 0.125, 0.1371], ["Ge", 0.875, 0.375, 0.1371], ["Ge", 0.625, 0.625, 0.1371], ["Ge", 0.875, 0.875, 0.1371], ["Ge", 0.0072, 0.9938, 0.0892], ["Ge", 0.2482, 0.2533, 0.091], ["Ge", 0.0017, 0.5, 0.0888], ["Ge", 0.2571, 0.7492, 0.0881], ["Ge", 0.5004, 0.9996, 0.0889], ["Ge", 0.756, 0.2452, 0.0884], ["Ge", 0.5098, 0.4939, 0.0928], ["Ge", 0.7559, 0.7452, 0.0904], ["Ge", 0.1296, 0.3811, 0.0414], ["Ge", 0.3592, 0.1166, 0.0455], ["Ge", 0.1355, 0.8747, 0.0394], ["Ge", 0.4006, 0.6257, 0.0468], ["Ge", 0.6315, 0.3749, 0.0441], ["Ge", 0.8878, 0.1206, 0.0418], ["Ge", 0.6321, 0.8677, 0.0443], ["Ge", 0.8816, 0.6243, 0.0415], ["Ge", 0.0361, 0.2248, 0.9949], ["Ge", 0.2389, 0.0089, 0.9856], ["Ge", 0.9956, 0.7609, 0.9928], ["Ge", 0.2794, 0.5035, 0.0019], ["Ge", 0.4736, 0.2679, 0.0056], ["Ge", 0.7721, 0.9752, 0.9991], ["Ge", 0.5502, 0.7132, 0.9954], ["Ge", 0.757, 0.4965, 0.9959], ["La", 0.6556, 0.1762, 0.5696], ["O", 0.3727, 0.8507, 0.8007], ["La", 0.363, 0.8698, 0.9077], ["O", 0.6042, 0.7463, 0.6506], ["O", 0.6889, 0.7407, 0.7734], ["O", 0.4212, 0.8793, 0.6303], ["La", 0.7066, 0.127, 0.6926], ["La", 0.0354, 0.6735, 0.7186], ["O", 0.8025, 0.4923, 0.7731], ["O", 0.6551, 0.6034, 0.9708], ["O", 0.2715, 0.6045, 0.9586], ["O", 0.6471, 0.5916, 0.7083], ["O", 0.2355, 0.3555, 0.5975], ["O", 0.2652, 0.9709, 0.7204], ["O", 0.5314, 0.8814, 0.7255], ["Hf", 0.6131, 0.8952, 0.6158], ["O", 0.7825, 0.3094, 0.7126], ["O", 0.6263, 0.6183, 0.4701], ["La", 0.3795, 0.0671, 0.6627], ["O", 0.1691, 0.1535, 0.9741], ["O", 0.0752, 0.47, 0.9448], ["Hf", 0.6274, 0.5661, 0.7723], ["O", 0.0527, 0.4303, 0.779], ["O", 0.279, 0.4662, 0.882], ["O", 0.5394, 0.4678, 0.9036], ["O", 0.9852, 0.2177, 0.9396], ["O", 0.0308, 0.5238, 0.5672], ["Hf", 0.906, 0.3944, 0.5459], ["La", 0.5986, 0.9328, 0.8023], ["La", 0.2437, 0.542, 0.5461], ["O", 0.7977, 0.4952, 0.583], ["Hf", 0.9395, 0.6049, 0.6134], ["O", 0.5305, 0.5434, 0.6139], ["O", 0.8316, 0.4151, 0.9577], ["La", 0.8784, 0.8784, 0.8985], ["Hf", 0.9226, 0.8713, 0.6553], ["O", 0.1237, 0.118, 0.478], ["O", 0.4818, 0.2642, 0.5673], ["La", 0.1401, 0.3568, 0.6744], ["O", 0.6324, 0.1332, 0.4797], ["O", 0.8513, 0.7385, 0.6949], ["O", 0.3103, 0.6783, 0.5898], ["O", 0.0249, 0.2399, 0.7217], ["Hf", 0.1258, 0.1266, 0.9008], ["La", 0.1266, 0.8938, 0.8164], ["O", 0.4764, 0.1241, 0.7913], ["O", 0.5387, 0.778, 0.5702], ["O", 0.8849, 0.8739, 0.9783], ["O", 0.225, 0.7182, 0.7601], ["O", 0.1797, 0.1433, 0.6651], ["O", 0.2785, 0.5216, 0.7983], ["O", 0.268, 0.3006, 0.5029], ["O", 0.0405, 0.8823, 0.7047], ["O", 0.9338, 0.4952, 0.6626], ["Hf", 0.3617, 0.8309, 0.7361], ["O", 0.8382, 0.4359, 0.8705], ["O", 0.744, 0.9206, 0.6634], ["O", 0.2271, 0.7284, 0.8663], ["O", 0.5129, 0.7508, 0.942], ["La", 0.6262, 0.6018, 0.5534], ["O", 0.7255, 0.1811, 0.8808], ["O", 0.9579, 0.4231, 0.4862], ["Hf", 0.3992, 0.3631, 0.9114], ["O", 0.9724, 0.7897, 0.836], ["La", 0.8702, 0.6108, 0.835], ["La", 0.7191, 0.4387, 0.6601], ["O", 0.7195, 0.9632, 0.5665], ["O", 0.3294, 0.3797, 0.7187], ["O", 0.2862, 0.2178, 0.8985], ["Hf", 0.9608, 0.3818, 0.9107], ["O", 0.7508, 0.037, 0.7631], ["O", 0.1305, 0.5982, 0.4717], ["O", 0.5681, 0.0606, 0.6279], ["O", 0.7631, 0.3066, 0.5143], ["O", 0.9526, 0.0547, 0.6647], ["O", 0.523, 0.2305, 0.953], ["O", 0.7072, 0.0068, 0.9481], ["O", 0.4562, 0.6363, 0.768], ["O", 0.0562, 0.5223, 0.8626], ["O", 0.3689, 0.6856, 0.692], ["O", 0.0144, 0.0334, 0.7745], ["O", 0.9765, 0.9233, 0.5927], ["Hf", 0.4373, 0.2747, 0.7571], ["O", 0.2974, 0.2729, 0.8051], ["Hf", 0.8543, 0.8695, 0.5493], ["O", 0.9439, 0.9585, 0.5029], ["O", 0.48, 0.7146, 0.8617], ["Hf", 0.3724, 0.1437, 0.8444], ["Hf", 0.904, 0.3455, 0.7578], ["O", 0.7612, 0.7095, 0.8909], ["Hf", 0.8691, 0.0713, 0.8114], ["O", 0.1714, 0.5429, 0.6968], ["Hf", 0.0757, 0.0611, 0.7127], ["Hf", 0.1648, 0.4017, 0.8288], ["Hf", 0.349, 0.6779, 0.8221], ["Hf", 0.604, 0.6326, 0.8981], ["O", 0.238, 0.0315, 0.8541], ["O", 0.3742, 0.3839, 0.9785], ["O", 0.2726, 0.7482, 0.5057], ["O", 0.6515, 0.5634, 0.8369], ["La", 0.3497, 0.8769, 0.5563], ["O", 0.4464, 0.5166, 0.5109], ["O", 0.4939, 0.0158, 0.8741], ["O", 0.0351, 0.7238, 0.6429], ["O", 0.7191, 0.2574, 0.63], ["O", 0.5545, 0.3932, 0.774], ["O", 0.1694, 0.9667, 0.9329], ["La", 0.6732, 0.3478, 0.8448], ["Hf", 0.1498, 0.5998, 0.9115], ["Hf", 0.3126, 0.5516, 0.735], ["O", 0.4984, 0.1908, 0.705], ["O", 0.4546, 0.9878, 0.5085], ["Hf", 0.6828, 0.7689, 0.7084], ["O", 0.8288, 0.7426, 0.596], ["O", 0.3835, 0.9783, 0.9672], ["La", 0.0627, 0.1048, 0.6003], ["O", 0.2733, 0.0807, 0.5811], ["O", 0.7874, 0.746, 0.5077], ["O", 0.8466, 0.244, 0.8037], ["O", 0.9671, 0.2558, 0.5724], ["O", 0.0338, 0.7235, 0.9384], ["Hf", 0.3184, 0.2421, 0.5614], ["O", 0.0735, 0.2838, 0.8667], ["Hf", 0.6017, 0.1137, 0.9129], ["O", 0.7638, 0.9599, 0.8443], ["O", 0.9968, 0.0377, 0.8639], ["O", 0.4957, 0.254, 0.8713], ["Hf", 0.4417, 0.6853, 0.6332]]}, "structure_after_r2scan": {"lattice_angstrom": [[11.361, 0.0, 0.0], [0.0, 11.361, 0.0], [0.0, 0.0, 31.068]], "sites_fractional": [["Ge", 0.0085, 0.0249, 0.4639], ["Ge", 0.2172, 0.2344, 0.4553], ["Ge", 0.0155, 0.512, 0.4499], ["Ge", 0.2203, 0.7291, 0.4527], ["Ge", 0.516, 0.0359, 0.4628], ["Ge", 0.7328, 0.248, 0.4635], ["Ge", 0.497, 0.5316, 0.459], ["Ge", 0.7286, 0.7349, 0.4536], ["Ge", 0.121, 0.3723, 0.4067], ["Ge", 0.3727, 0.1302, 0.4142], ["Ge", 0.112, 0.8816, 0.4147], ["Ge", 0.3685, 0.632, 0.4085], ["Ge", 0.6145, 0.3816, 0.4173], ["Ge", 0.8711, 0.1332, 0.4165], ["Ge", 0.6179, 0.886, 0.4153], ["Ge", 0.8709, 0.6273, 0.4101], ["Ge", 0.9939, 0.2465, 0.3649], ["Ge", 0.2499, 0.9989, 0.368], ["Ge", 0.998, 0.7528, 0.3657], ["Ge", 0.2514, 0.4984, 0.3642], ["Ge", 0.4987, 0.2525, 0.3673], ["Ge", 0.7505, 0.0023, 0.3681], ["Ge", 0.5011, 0.7564, 0.366], ["Ge", 0.7457, 0.496, 0.367], ["Ge", 0.125, 0.125, 0.32], ["Ge", 0.375, 0.375, 0.32], ["Ge", 0.125, 0.625, 0.32], ["Ge", 0.375, 0.875, 0.32], ["Ge", 0.625, 0.125, 0.32], ["Ge", 0.875, 0.375, 0.32], ["Ge", 0.625, 0.625, 0.32], ["Ge", 0.875, 0.875, 0.32], ["Ge", 0.0, 0.0, 0.2743], ["Ge", 0.25, 0.25, 0.2743], ["Ge", 0.0, 0.5, 0.2743], ["Ge", 0.25, 0.75, 0.2743], ["Ge", 0.5, 0.0, 0.2743], ["Ge", 0.75, 0.25, 0.2743], ["Ge", 0.5, 0.5, 0.2743], ["Ge", 0.75, 0.75, 0.2743], ["Ge", 0.125, 0.375, 0.2285], ["Ge", 0.375, 0.125, 0.2285], ["Ge", 0.125, 0.875, 0.2285], ["Ge", 0.375, 0.625, 0.2285], ["Ge", 0.625, 0.375, 0.2285], ["Ge", 0.875, 0.125, 0.2285], ["Ge", 0.625, 0.875, 0.2285], ["Ge", 0.875, 0.625, 0.2285], ["Ge", 0.0, 0.25, 0.1828], ["Ge", 0.25, 0.0, 0.1828], ["Ge", 0.0, 0.75, 0.1828], ["Ge", 0.25, 0.5, 0.1828], ["Ge", 0.5, 0.25, 0.1828], ["Ge", 0.75, 0.0, 0.1828], ["Ge", 0.5, 0.75, 0.1828], ["Ge", 0.75, 0.5, 0.1828], ["Ge", 0.125, 0.125, 0.1371], ["Ge", 0.375, 0.375, 0.1371], ["Ge", 0.125, 0.625, 0.1371], ["Ge", 0.375, 0.875, 0.1371], ["Ge", 0.625, 0.125, 0.1371], ["Ge", 0.875, 0.375, 0.1371], ["Ge", 0.625, 0.625, 0.1371], ["Ge", 0.875, 0.875, 0.1371], ["Ge", 0.0013, 0.9959, 0.0907], ["Ge", 0.2515, 0.2516, 0.0916], ["Ge", 0.0001, 0.5012, 0.0897], ["Ge", 0.2547, 0.7483, 0.089], ["Ge", 0.5021, 0.9973, 0.0904], ["Ge", 0.7521, 0.2472, 0.0896], ["Ge", 0.5072, 0.4944, 0.0928], ["Ge", 0.7533, 0.7459, 0.0904], ["Ge", 0.1248, 0.3775, 0.0435], ["Ge", 0.3616, 0.1093, 0.048], ["Ge", 0.1229, 0.8703, 0.0432], ["Ge", 0.3918, 0.6215, 0.046], ["Ge", 0.6217, 0.3678, 0.0442], ["Ge", 0.8792, 0.1212, 0.043], ["Ge", 0.6257, 0.866, 0.0436], ["Ge", 0.872, 0.6179, 0.0423], ["Ge", 0.0288, 0.2259, 0.9991], ["Ge", 0.201, 0.9985, 0.9869], ["Ge", 0.9871, 0.7563, 0.9973], ["Ge", 0.2843, 0.4774, 0.0042], ["Ge", 0.4798, 0.2424, 0.0034], ["Ge", 0.7713, 0.9713, 0.0002], ["Ge", 0.5352, 0.7146, 0.995], ["Ge", 0.7406, 0.4953, 0.9981], ["La", 0.6344, 0.1826, 0.5692], ["O", 0.3414, 0.8628, 0.7993], ["La", 0.3318, 0.8782, 0.905], ["O", 0.5787, 0.7593, 0.6519], ["O", 0.645, 0.7546, 0.7757], ["O", 0.3962, 0.8922, 0.6316], ["La", 0.6748, 0.1415, 0.6939], ["La", 0.9967, 0.6641, 0.7266], ["O", 0.7757, 0.5197, 0.7708], ["O", 0.639, 0.6044, 0.973], ["O", 0.2806, 0.5472, 0.9528], ["O", 0.6172, 0.604, 0.7093], ["O", 0.2308, 0.3762, 0.5943], ["O", 0.2444, 0.9887, 0.7202], ["O", 0.5009, 0.8941, 0.7264], ["Hf", 0.5896, 0.9093, 0.6182], ["O", 0.7365, 0.3273, 0.7141], ["O", 0.6244, 0.6249, 0.4723], ["La", 0.3503, 0.0846, 0.6632], ["O", 0.1683, 0.1547, 0.994], ["O", 0.052, 0.4714, 0.9495], ["Hf", 0.5954, 0.5786, 0.7728], ["O", 0.005, 0.4621, 0.7836], ["O", 0.2482, 0.4643, 0.8768], ["O", 0.508, 0.4847, 0.9045], ["O", 0.9881, 0.2227, 0.9431], ["O", 0.02, 0.5316, 0.5794], ["Hf", 0.8994, 0.4014, 0.5525], ["La", 0.5626, 0.9391, 0.8044], ["La", 0.235, 0.5514, 0.5445], ["O", 0.781, 0.5017, 0.5832], ["Hf", 0.912, 0.621, 0.6172], ["O", 0.5108, 0.5587, 0.613], ["O", 0.816, 0.4057, 0.9627], ["La", 0.8658, 0.8769, 0.8983], ["Hf", 0.898, 0.8898, 0.6681], ["O", 0.1239, 0.1245, 0.4808], ["O", 0.4618, 0.2692, 0.5676], ["La", 0.0879, 0.3783, 0.6587], ["O", 0.6299, 0.137, 0.4819], ["O", 0.8233, 0.7638, 0.7074], ["O", 0.2852, 0.6923, 0.5898], ["O", 0.9927, 0.2784, 0.7179], ["Hf", 0.0966, 0.1325, 0.8949], ["La", 0.0826, 0.9203, 0.8028], ["O", 0.4526, 0.1385, 0.7955], ["O", 0.5158, 0.7921, 0.5721], ["O", 0.8814, 0.8687, 0.9808], ["O", 0.191, 0.7361, 0.7596], ["O", 0.1443, 0.1629, 0.664], ["O", 0.235, 0.5371, 0.7961], ["O", 0.2598, 0.3139, 0.5018], ["O", 0.0106, 0.9137, 0.7175], ["O", 0.8934, 0.5135, 0.6667], ["Hf", 0.3309, 0.8432, 0.7343], ["O", 0.807, 0.448, 0.8773], ["O", 0.7161, 0.9324, 0.6678], ["O", 0.2096, 0.7238, 0.872], ["O", 0.4913, 0.7556, 0.9427], ["La", 0.6165, 0.6233, 0.5544], ["O", 0.7248, 0.1923, 0.8748], ["O", 0.9738, 0.4392, 0.4971], ["Hf", 0.3675, 0.3791, 0.9117], ["O", 0.9503, 0.7971, 0.8308], ["La", 0.8508, 0.6096, 0.8356], ["La", 0.6798, 0.4505, 0.6584], ["O", 0.7015, 0.9736, 0.5699], ["O", 0.3166, 0.3939, 0.7206], ["O", 0.256, 0.2251, 0.9016], ["Hf", 0.9403, 0.3875, 0.9123], ["O", 0.7144, 0.0521, 0.7722], ["O", 0.128, 0.607, 0.4724], ["O", 0.544, 0.074, 0.6299], ["O", 0.7758, 0.2975, 0.517], ["O", 0.9165, 0.0754, 0.6692], ["O", 0.5442, 0.1867, 0.9563], ["O", 0.7196, 0.0012, 0.9471], ["O", 0.4221, 0.6405, 0.7686], ["O", 0.0292, 0.5233, 0.8687], ["O", 0.3398, 0.6938, 0.6912], ["O", 0.9739, 0.0847, 0.777], ["O", 0.9449, 0.9246, 0.6025], ["Hf", 0.4129, 0.287, 0.7594], ["O", 0.2687, 0.2832, 0.8069], ["Hf", 0.8365, 0.88, 0.5531], ["O", 0.9513, 0.9799, 0.5148], ["O", 0.4528, 0.7283, 0.8595], ["Hf", 0.349, 0.1552, 0.8474], ["Hf", 0.8669, 0.3686, 0.7552], ["O", 0.741, 0.7173, 0.8925], ["Hf", 0.8214, 0.1037, 0.8198], ["O", 0.134, 0.5435, 0.6978], ["Hf", 0.0365, 0.1003, 0.7145], ["Hf", 0.1327, 0.4107, 0.8267], ["Hf", 0.3137, 0.6924, 0.8201], ["Hf", 0.5783, 0.6464, 0.8959], ["O", 0.2106, 0.0401, 0.8517], ["O", 0.3753, 0.3553, 0.9802], ["O", 0.2697, 0.7592, 0.5045], ["O", 0.6295, 0.5745, 0.8373], ["La", 0.3327, 0.891, 0.5555], ["O", 0.4418, 0.5272, 0.5118], ["O", 0.4681, 0.0233, 0.876], ["O", 0.9956, 0.7378, 0.6529], ["O", 0.696, 0.267, 0.6297], ["O", 0.5296, 0.4033, 0.7787], ["O", 0.1288, 0.9863, 0.934], ["La", 0.6401, 0.3646, 0.8479], ["Hf", 0.1389, 0.5907, 0.9144], ["Hf", 0.2806, 0.5587, 0.7331], ["O", 0.4722, 0.1985, 0.7079], ["O", 0.4495, 0.0043, 0.5116], ["Hf", 0.6493, 0.7822, 0.7109], ["O", 0.7957, 0.7418, 0.5925], ["O", 0.3412, 0.9449, 0.9722], ["La", 0.041, 0.1002, 0.6002], ["O", 0.2499, 0.092, 0.5826], ["O", 0.7794, 0.7719, 0.5055], ["O", 0.8104, 0.2736, 0.8024], ["O", 0.9721, 0.2852, 0.5901], ["O", 0.0402, 0.7219, 0.9451], ["Hf", 0.2995, 0.2515, 0.5602], ["O", 0.04, 0.2897, 0.8646], ["Hf", 0.615, 0.0928, 0.9065], ["O", 0.7154, 0.9791, 0.8574], ["O", 0.9611, 0.0446, 0.8629], ["O", 0.4696, 0.2665, 0.8766], ["Hf", 0.4169, 0.699, 0.6328]]}, "definitions": "The barrier for holes is the channel's valence edge less the insulator's, and that for electrons is the insulator's conduction edge less the channel's. By our own rule, the glass's valence edge passes over one filled level for every 20 anions, which in oxides usually puts it 0.2 to 0.7 eV under the highest, and with nitrogen can put it further. Its conduction edge passes over up to as many empty levels that are spread over fewer than ten atoms.", "run_times": ["r²SCAN and HSE06 on the channel's crystal in our DFT code (8 atoms): 44 s on 16 vCPUs (Intel Xeon).", "melt, quench and vibrations of the glass with PET-MAD, 6 runs (98 atoms): 1,473 to 1,861 s each on 4 vCPUs (AMD EPYC).", "r²SCAN relaxation of the glass in our DFT code, 6 runs (98 atoms): 194 to 507 s each on 16 vCPUs (AMD EPYC, Intel Xeon).", "levels of the glass in our DFT code, once with HSE06 and twice with dielectric-dependent PBE0, 6 runs (98 atoms): 481 to 1,260 s each on 16 vCPUs (AMD EPYC, Intel Xeon).", "melt and quench of the insulator on the channel with PET-MAD, 10 runs (216 atoms): 519 to 1,538 s each on 16 vCPUs (AMD EPYC, Intel Xeon).", "r²SCAN relaxation of the stack in our DFT code, 10 runs (216 atoms): 278 to 706 s each on 16 vCPUs (AMD EPYC, Intel Xeon)."]}